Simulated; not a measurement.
{"formula": "CaNi9Sn2", "space_group": "P4/mbm", "property": "orbital make-up of the electronic states", "method": {"name": "r²SCAN, with Löwdin's projections of the states", "program": "our DFT code", "known_error": "In our tests on 61 crystals, our DFT code and VASP agreed within 0.05 eV on a centre and 1 point on a share nine times in ten, but another choice of orbitals often changes a share by 10 to 60% of itself, and typically moves a centre by 0.1 eV, or by 0.3 for an early metal's d and 0.7 for a metal's p."}, "notes": ["Our DFT code projects the states on free atoms' orbitals, made orthogonal by Löwdin's method, and our own script averages over energy, so counts and shares are approximate.", "A shell's centre is the mean energy of the middle 80% of its filled states, over all its element's atoms, and its marks are the means around their 10% and 90% points. Its count includes its share of the bonds, so a formally empty shell has one too.", "Energies are from the Fermi level, and states are counted down to −12 eV, or −17 for Sn 5s and Sn 5p. A shell may have gaps between its marks, so its centre is a mean and needn't be a level. Weight in a distant band can pull a mark far out, and the centre too.", "Densities of states are of both spins, and are converged to about 5%, except beside narrow peaks and in dips. Those at the Fermi level are averaged over about 0.1 eV, so beside a steep edge they take in its tail.", "The rest of the states lies in shells that aren't named, such as most elements' outer s, or in no orbital, as between the atoms. Most metals' empty p shells aren't projected on, so their neighbours' counts and shares take in part of that weight.", "The empty d shell of Ca is projected on for the shares, and not for the counts.", "The d shell of Ca is wide enough to take in part of the neighbours' states, so its weight at the Fermi level can be too high.", "These states are calculated without spin–orbit coupling, which would split Sn 5p.", "The remaining notes are on the crystal's structure and ground state.", "r²SCAN can give a metal moments that are too large, or that the real one lacks, and can choose the wrong order."], "structure": {"cell": {"a": 8.111, "c": 4.914}, "sites": [["Ca", "2a", 0, 0, 0], ["Ni", "2c", 0, 0.5, 0.5], ["Ni", "8j", 0.0673, 0.2074, 0.5], ["Ni", "8k", 0.1732, 0.6732, 0.2512], ["Sn", "4g", 0.3714, 0.8714, 0]], "relaxed_in": "r²SCAN", "starting_structure": "a calculated one from the Alexandria database"}, "values": {"filled_shells": {"Ni 3d": {"electrons_per_atom": 8.9, "centre_eV": -2.14, "lower_mark_eV": -3.9, "upper_mark_eV": -0.8}, "Sn 5s": {"electrons_per_atom": 1.5, "centre_eV": -8.3, "lower_mark_eV": -10.6, "upper_mark_eV": -2.7}, "Sn 5p": {"electrons_per_atom": 3.1, "centre_eV": -4.21, "lower_mark_eV": -7.0, "upper_mark_eV": -1.2}}, "states_at_the_fermi_level_per_eV_per_atom": 0.68, "mean_states_per_eV_per_atom_in_ranges_from_the_fermi_level": {"−1.5 to 0 eV": 1.59, "−0.3 to 0 eV": 0.68, "0 to 0.3 eV": 0.9, "0 to 1.5 eV": 0.57}, "shares_at_the_fermi_level_percent": {"Ni 3d": 76, "Sn 5p": 9, "Ca 3d": 2, "Sn 5s": 1, "the rest": 12}, "states_at_the_fermi_level_per_eV_per_atom_of_its_element": {"Ca 3d": 0.18, "Ni 3d": 0.69, "Sn 5s": 0.053, "Sn 5p": 0.36}}, "ground_state": {"method": "r²SCAN", "program": "our DFT code", "energy_above_hull_meV_per_atom": 53, "magnetic_order": "antiferromagnetic"}, "notes_on_the_results": {"notes": ["Within 1.5 eV of the Fermi level the density of states, per eV and atom and averaged over about 0.1 eV, is highest (2.63) at −1.15 eV. Within 1.5 eV of the Fermi level it is lowest (0.23) at +1.30 eV."]}, "run_times": {"this_property": ["Our DFT code, r²SCAN single point with density of states, 2 runs (48 atoms, 100 k-points, 448-point k-mesh for the density of states, spin-polarised): 9.0 to 9.3 min each on 16 vCPUs (Intel Xeon).", "Of these, the runs added for the analysis of the shells (methods run: r²SCAN) used 2.5 vCPU-hours.", "Of these, the runs added for the analysis of the Fermi level (methods run: r²SCAN) used 2.4 vCPU-hours.", "A calculation may also rest on runs that weren't added for it."]}}